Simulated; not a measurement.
{"formula": "CaPdGa6", "space_group": "P4/mmm", "property": "Bader charges", "method": {"name": "r²SCAN, with Bader's analysis of the density", "program": "our DFT code", "known_error": "In our tests on over 100 crystals, our DFT code's and VASP's mean charges of an element differed by 0.01 e in the median, and by about 0.3 e at most, in perchlorates, where our DFT code's match a calculation with all the electrons."}, "notes": ["Sites are numbered by element in the order of the structure's list, and are given only where an element's atoms differ by 0.05 e or more.", "A Bader charge is not an oxidation state: in a salt it's usually smaller, and in an alloy it also counts how the atoms share the space.", "Our own script averages the atoms' charges, and gives any maximum of the density on a bond between two like atoms of a non-metal or metalloid to those atoms.", "Electrons between the atoms, as in an electride, count as an atom's unless the density has a maximum there."], "structure": {"cell": {"a": 4.31, "c": 8.085}, "sites": [["Ca", "1a", 0, 0, 0], ["Pd", "1b", 0, 0, 0.5], ["Ga", "2h", 0.5, 0.5, 0.1499], ["Ga", "4i", 0, 0.5, 0.3286]], "relaxed_in": "r²SCAN", "starting_structure": "a calculated one from the Open Quantum Materials Database"}, "values": {"mean_charges_e": {"Ca": 1.4, "Pd": -0.94, "Ga": -0.08}, "charges_of_unlike_sites_e": {"Ga1": -0.53, "Ga2": 0.15}, "mean_basin_volumes_Å3": {"Ca": 14.8, "Pd": 20.1, "Ga": 19.2}}, "ground_state": {"method": "r²SCAN", "program": "our DFT code", "energy_above_hull_meV_per_atom": 0, "magnetic_order": "none"}, "run_times": {"this_property": ["Our DFT code, r²SCAN single point with Bader charges (8 atoms, 576 k-points): 18 s on 4 vCPUs (AMD EPYC)."]}}